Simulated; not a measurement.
{"formula": "W2Co21B6", "space_group": "Fm-3m", "property": "magnetocrystalline anisotropy and orbital moments", "method": {"name": "r²SCAN with spin–orbit coupling, by second variation with a local stand-in for r²SCAN's exchange–correlation kernel in the spins' response", "program": "dft", "known_error": "We haven't tested its orbital moments against measurements."}, "notes": ["Orbital moments are means over a site's atoms, within atomic spheres, in second variation, and positive where parallel to the atom's spin.", "The finest k-mesh has 125 points, with 157 empty bands and a smearing of 0.1 eV.", "An element's sites are numbered as they come in the structure.", "The remaining notes are on the crystal's structure and ground state.", "r²SCAN puts the magnetic metals Cr, Fe and Co too low in energy beside many of their compounds, so one that has been made can seem unstable, most of all where that element is among its competing phases.", "r²SCAN can give a metal moments that are too large, or that the real one lacks, and can choose the wrong order."], "structure": {"cell": {"a": 10.405}, "sites": [["W", "8c", 0.25, 0.25, 0.25], ["Co", "4a", 0, 0, 0], ["Co", "32f", 0.3822, 0.3822, 0.3822], ["Co", "48h", 0, 0.1713, 0.1713], ["B", "24e", 0.275, 0, 0]], "relaxed_in": "r²SCAN", "starting_structure": "a measured one from the Crystallography Open Database"}, "values": {"anisotropy_constant_MJ_per_m3": null, "spin_magnetisation_T": 1.01, "orbital_moments_μB": {"spins along a": {"W": 0.011, "Co1": 0.09, "Co2": 0.019, "Co3": 0.064}}}, "ground_state": {"method": "r²SCAN", "program": "dft", "energy_above_hull_meV_per_atom": 23, "magnetic_order": "ferromagnetic"}, "notes_on_the_results": {"notes": ["Spin–orbit coupling is added to the collinear state by second variation. In r²SCAN the spin moments within atomic spheres are W −0.13, Co1 2.11, Co2 0.67, Co3 1.60, B −0.07 μB.", "The crystal and its order are cubic, so to second order in the coupling no direction is favoured. The fourth-order constant that is left isn't calculated. In a metal it is usually some hundredths of a MJ/m³, but can be much more where an atom has a large orbital moment."]}, "run_times": {"this_property": ["r²SCAN single point with force-theorem magnetic anisotropy (29 atoms, 5×5×5 k-mesh, spin-polarised): 4.1 min on 16 vCPUs (AMD EPYC)."]}}